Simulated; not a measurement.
{"formula": "YNiIrSi2", "space_group": "I-4m2", "property": "Bader charges", "method": {"name": "r²SCAN, with Bader's analysis of the density", "program": "our DFT code", "known_error": "In our tests on over 100 crystals, our DFT code's and VASP's mean charges of an element differed by 0.01 e in the median, and by about 0.3 e at most, in perchlorates, where our DFT code's match a calculation with all the electrons."}, "notes": ["A Bader charge is not an oxidation state: in a salt it's usually smaller, and in an alloy it also counts how the atoms share the space.", "Our own script averages the atoms' charges, and gives any maximum of the density on a bond between two like atoms of a non-metal or metalloid to those atoms.", "Electrons between the atoms, as in an electride, count as an atom's unless the density has a maximum there.", "The values leave out spin–orbit coupling."], "caution": "The crystal's structure or ground state is in some doubt; see the notes after the results.", "values": {"mean_charges_e": {"Y": 1.75, "Ni": -0.29, "Ir": -2.07, "Si": 0.3}, "mean_basin_volumes_Å3": {"Y": 14.3, "Ni": 13.2, "Ir": 23.2, "Si": 13.8}}, "structure": {"cell": {"a": 3.975, "c": 9.921}, "sites": [["Y", "2a", 0, 0, 0], ["Ni", "2c", 0, 0.5, 0.25], ["Ir", "2d", 0, 0.5, 0.75], ["Si", "4e", 0, 0, 0.3782]], "relaxed_in": "r²SCAN", "starting_structure": "a calculated one from the Open Quantum Materials Database"}, "ground_state": {"method": "r²SCAN", "program": "our DFT code", "energy_above_hull_meV_per_atom": 35, "magnetic_order": "antiferromagnetic"}, "notes_on_the_results": {"notes": ["The remaining notes are on the crystal's structure and ground state.", "DFT often gives a metal weak moments that the real one lacks, so this one's may not be real."]}, "run_times": {"this_property": ["Our DFT code, r²SCAN single point with Bader charges (10 atoms, 600 k-points, spin-polarised): 44 s on 16 vCPUs (AMD EPYC)."]}}